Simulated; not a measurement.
{"formula": "Al2SbAs", "space_group": "P-4m2", "property": "a dopant's or impurity's charge states, levels and formation energy", "of": {"defect": "C on As's site"}, "series": ["Guests on As's site in Al2SbAs (P-4m2)", "C on As's site in different crystals"], "results": {"r²SCAN+rVV10": {"method": {"name": "r²SCAN+rVV10 supercell at one k-point, searched from several starting structures in PBEsol, corrected for its size, and set against HSE06's band edges, with the energies of the states that are stable or nearly so from a larger supercell of 96 atoms at four k-points", "program": "VASP 6.6.1 for the supercells and the alignment of the band edges, and our DFT code for the host's permittivities, gap in HSE06 and competing phases, with our own scripts for the search, the relaxations and the size correction", "known_error": "As it's run here, 23 levels of single acceptors were 0.20 eV from measured ones on average, or 48% of their mean depth, and mostly too deep. It gave no value for 1 more, which may be the harder ones. The tests of the method as it's run here weren't blind: the calculation, and our rules for which values count, were refined after results on those cases had been seen, though nothing was fitted to them. With earlier builds and no larger supercell, a blind test missed our pass mark on 15 acceptors, whose depths were 0.20 eV from measured ones on average (75% of the mean depth), and mostly too large. Formation energies were checked only for 8 interstitial 3d metals in Si, and were 0.43 eV (16%) from measured ones on average, and mostly too low.", "formation_energies": "They are VASP's, all raised by 0.06 eV, which is our DFT code's difference from it on single points at a charge of −1, each with its own elements. That is because VASP's PAW files here are lighter."}, "values": {"host_band_gap_in_HSE06_eV": 1.33, "stable_charges": [0, -1], "transition_levels": [{"charges": "0/-1", "rests_on": "a hydrogen-like model with r²SCAN's band mass", "above_valence_band_eV": 0.05, "below_conduction_band_eV": 1.28, "kind": "shallow acceptor"}], "formation_energy_with_fermi_level_at_valence_band_top_eV": {"0": 2.07, "-1": 2.12}, "formation_energy_with_fermi_level_in_mid_gap_eV": 1.45, "growth_for_these_energies": {"favours_the_defect": "most", "chemical_potentials_from_elements_at_0_K_eV": {"C": 0.0, "As": -0.82}, "in_equilibrium_with": ["the phases into which the crystal would decompose, in its place", "elemental C", "solid Al₄C₃ from the Materials Project", "solid AlAs from the Materials Project"]}}, "bader_charges": {"method": "Bader's partition of r²SCAN+rVV10's density in our DFT code, on VASP's structures and spins, in units of e. They are usually much smaller than formal charges.", "by_the_cell's_charge": {"−1": {"guest": -2.91, "atom_that_it_replaces": -2.06, "nearest_neighbours": [{"element": "Al", "count": 4, "mean_charge": 2.04, "in_the_perfect_crystal": 1.98}]}}}, "second_code": {"method": "Our DFT code repeated the stable states in r²SCAN+rVV10 as single points on VASP's structures and spins, with its own PAW files and its own energies of the elements. It then searched each for a lower electronic state, with the spin free and the atoms held. The structures, the band edges, any change in a larger supercell and any hydrogen-like estimate are taken from the first calculation, so those aren't checked.", "formation_energy_from_the_elements_in_mid_gap": {"VASP_eV": 2.22, "dft_eV": 2.28, "difference_as_percent": 2.5}, "search_by_charge": {"−1": "It found no state more than 0.05 eV lower."}}}, "HSE06": {"method": {"name": "HSE06 supercell at one k-point, with the atoms relaxed from where r²SCAN+rVV10 left them after a search in PBEsol, and corrected for its size, with r²SCAN+rVV10's changes of energy in a larger supercell of 96 atoms at four k-points", "program": "Our DFT code, after the semilocal runs in VASP 6.6.1, with our own scripts for the search, the relaxations and the size correction", "known_error": "As it's run here, 22 levels of single acceptors were 0.12 eV from measured ones on average, or 29% of their mean depth. It gave no value for 2 more, which may be the harder ones. The tests of the method as it's run here weren't blind: the calculation, and our rules for which values count, were refined after results on those cases had been seen, though nothing was fitted to them."}, "values": {"host_band_gap_eV": 1.34, "stable_charges": [0, -1], "transition_levels": [{"charges": "0/-1", "above_valence_band_eV": 0.08, "below_conduction_band_eV": 1.26, "doubt": "Its hole may be widely spread, which in so small a cell makes it too deep"}]}}, "DD-RSH-CAM": {"method": {"name": "DD-RSH-CAM supercell at one k-point, with the atoms relaxed from where r²SCAN+rVV10 left them after a search in PBEsol, and corrected for its size, with r²SCAN+rVV10's changes of energy in a larger supercell of 96 atoms at four k-points", "program": "Our DFT code, after the semilocal runs in VASP 6.6.1, with our own scripts for the search, the relaxations and the size correction", "known_error": "As it's run here, 20 levels of single acceptors were 0.53 eV from measured ones on average, or 122% of their mean depth, and mostly too deep. We count that as a miss. It gave no value for 4 more, which may be the harder ones. The tests of the method as it's run here weren't blind: the calculation, and our rules for which values count, were refined after results on those cases had been seen, though nothing was fitted to them."}, "values": {"host_band_gap_eV": 1.42, "stable_charges": [0, -1], "transition_levels": [{"charges": "0/-1", "above_valence_band_eV": 0.16, "below_conduction_band_eV": 1.27, "doubt": "Its hole may be widely spread, which in so small a cell makes it too deep"}]}}}, "agreement": "The functionals r²SCAN+rVV10, HSE06 and DD-RSH-CAM agree that this defect can turn negative (an acceptor level), and that it is stable at a charge of 0 and −1. A level counts here however deep it is, and needn't dope the crystal. The one level that can be compared is (0/−1): r²SCAN+rVV10, HSE06 and DD-RSH-CAM put it 4%, 6% and 11% of the way up their gaps, and differ by 7% of the gap. In r²SCAN+rVV10 it is taken as shallow, with a hydrogen-like model's depth. These results aren't independent: the hybrids start from r²SCAN+rVV10's structures and spins, or from each other's, and try no other charge, and r²SCAN+rVV10 takes HSE06's band edges.", "formation_energy_from_the_elements_in_mid_gap": {"about": "The guest comes from its element at 0 K, and any atom that it replaces returns to its own, so no compound limits their chemical potentials. The Fermi level is in the middle of HSE06's gap, and each method has its own lowest charge there. The elements have r²SCAN's structures and magnetic orders in each method, but for weak moments and moves worth under 0.05 eV, and any change that r²SCAN found in a larger supercell is added in each. Unless it's noted otherwise, the r²SCAN and rev-vdW-DF2 values are VASP's, shifted by our DFT code's difference from it on single points in r²SCAN. The HSE06 value comes from the same code and supercells as its levels, with no dispersion forces. The rev-vdW-DF2 value comes from single points in VASP on r²SCAN's structures and spins, at each charge within 0.5 eV of the lowest in r²SCAN. HSE06's and rev-vdW-DF2's formation energies haven't been checked against measurements.", "r²SCAN+rVV10": {"program": "VASP, shifted towards our DFT code", "charge": -1, "energy_eV": 2.28}, "HSE06": {"program": "our DFT code", "charge": -1, "energy_eV": 2.38, "by_charge_with_fermi_level_at_valence_band_top_eV": {"0": 2.96, "−1": 3.05}}, "rev-vdW-DF2": {"program": "VASP, shifted towards our DFT code", "charge": -1, "energy_eV": 1.83}, "agreement": {"on_the_sign": "they agree", "spread_eV": 0.55, "spread_as_percent_of_the_mean_size": 25}}, "explaining_quantities": {"about": "These are for the first supercell, and the charges that came out stable, except those whose energy is only an estimate. Each functional relaxes from the last one's structure, and stops once it's predicted to gain under 8 meV more (16 in r²SCAN, after its first step), so distances may be a few hundredths of an Å off its own minimum, or still the last one's. One k-point can split bonds that should be equal, by as much as 6% for a soft centre in a narrow gap, and so a splitting of that size doesn't show a real distortion. A guest's move off its site may be false too. Orbitals are Kohn–Sham ones at the supercell's one k-point, which misses the band edges, and count from that functional's own valence-band top with no correction for the cell's charge, so they aren't transition levels. The nearest atoms needn't all be bonded.", "host_band_edges_on_r²SCAN+rVV10's_structure_with_the_mean_potentials_aligned": {"r²SCAN+rVV10": {"valence_band_top_eV": 0.0, "conduction_band_bottom_eV": 1.02}, "HSE06": {"valence_band_top_eV": -0.25, "conduction_band_bottom_eV": 1.08}}, "host_static_permittivity_in_r²SCAN_principal_values": [11.1, 11.1, 11.2], "r²SCAN+rVV10": {"moments_and_shares": "within VASP's atomic spheres", "nearest_atoms_of_the_replaced_atom_Å": {"Al": [2.49, 2.49, 2.49, 2.5]}, "by_charge": {"-1": {"no_atom_moved_in_this_functional": true, "nearest_atoms_Å": {"Al": [2.03, 2.03, 2.03, 2.03]}, "guest_off_its_site_Å": 0.0, "largest_move_of_a_host_atom_Å": 0.47, "the_cell's_moment_μB": 0, "highest_filled_orbital": {"eV": -0.16, "percent_on_the_guest": 1}, "lowest_empty_orbital": {"eV": 1.47, "percent_on_the_guest": 3}}}}, "HSE06": {"moments_and_shares": "Hirshfeld's and Voronoi's, in our DFT code", "nearest_atoms_of_the_replaced_atom_Å": {"Al": [2.5, 2.5, 2.5, 2.5]}, "by_charge": {"0": {"nearest_atoms_Å": {"Al": [2.03, 2.03, 2.03, 2.04]}, "guest_off_its_site_Å": 0.0, "largest_move_of_a_host_atom_Å": 0.47, "the_cell's_moment_μB": 1, "moment_on_the_guest_μB": 0.01, "highest_filled_orbital": {"eV": -0.24, "percent_on_the_guest": 0}, "lowest_empty_orbital": {"eV": 0.16, "percent_on_the_guest": 1}}, "-1": {"nearest_atoms_Å": {"Al": [2.04, 2.04, 2.04, 2.04]}, "guest_off_its_site_Å": 0.0, "largest_move_of_a_host_atom_Å": 0.47, "the_cell's_moment_μB": 0, "highest_filled_orbital": {"eV": -0.2, "percent_on_the_guest": 1}, "lowest_empty_orbital": {"eV": 1.83, "percent_on_the_guest": 2}}}}, "DD-RSH-CAM": {"moments_and_shares": "Hirshfeld's and Voronoi's, in our DFT code", "nearest_atoms_of_the_replaced_atom_Å": {"Al": [2.5, 2.5, 2.5, 2.5]}, "by_charge": {"0": {"nearest_atoms_Å": {"Al": [2.02, 2.03, 2.03, 2.03]}, "guest_off_its_site_Å": 0.01, "largest_move_of_a_host_atom_Å": 0.48, "the_cell's_moment_μB": 1, "moment_on_the_guest_μB": 0.01, "highest_filled_orbital": {"eV": -0.24, "percent_on_the_guest": 0}, "lowest_empty_orbital": {"eV": 0.31, "percent_on_the_guest": 1}}, "-1": {"nearest_atoms_Å": {"Al": [2.03, 2.04, 2.04, 2.04]}, "guest_off_its_site_Å": 0.0, "largest_move_of_a_host_atom_Å": 0.47, "the_cell's_moment_μB": 0, "highest_filled_orbital": {"eV": -0.2, "percent_on_the_guest": 1}, "lowest_empty_orbital": {"eV": 1.89, "percent_on_the_guest": 2}}}}}, "structure": {"host": {"relaxed_in": "r²SCAN+rVV10", "relaxed_by": "our DFT code", "cell": {"a": 4.179, "c": 5.918}, "sites": [["Al", "2g", 0, 0.5, 0.2691], ["Sb", "1a", 0, 0, 0], ["As", "1c", 0.5, 0.5, 0.5]], "starting_structure": "an ordered model of a disordered alloy, made by putting other elements into a structure from the Materials Project or the Crystallography Open Database and relaxing it with the learned potential PET-OMat"}, "defect_in_r²SCAN+rVV10": {"supercell_vectors_Å": [[-4.179, -8.358, -5.918], [4.179, -8.358, 5.918], [-8.358, 4.179, 5.918]], "the_16_nearest_atoms_from_the_guest_by_charge_Å": {"-1": [["Al", -1.7, 0.01, -1.12], ["Al", 1.69, 0.0, -1.14], ["Al", -0.01, -1.71, 1.1], ["Al", 0.0, 1.7, 1.11], ["As", -4.05, 0.02, 0.0], ["As", 4.06, -0.02, -0.06], ["Sb", -2.01, -2.06, 2.88], ["Sb", -2.04, -2.02, -2.88], ["Sb", 2.01, 2.05, 2.88], ["Sb", 2.01, -2.07, 2.88], ["Sb", -2.05, 2.03, -2.88], ["Sb", -2.01, 2.06, 2.89], ["Sb", 2.06, 2.02, -2.88], ["Sb", 2.07, -2.01, -2.89], ["As", 0.02, 4.08, 0.02], ["As", -0.02, -4.08, 0.02]]}}}, "notes": {"on all the methods": ["Charges from +1 to −1 were calculated, in a supercell of 48 atoms whose images lie 11.1 Å apart. There, at one mean-value k-point, away from Γ, VASP relaxed 16 defect structures with PBEsol, and then, with r²SCAN+rVV10, the best at each charge that the defect held. A relaxation stops, often at its first step in the second functional, once it is predicted to gain under 4 meV more in the first or 8 meV in the second (16 after its first step), and that gain is counted. One that runs out of steps may have up to 50 meV left. The size correction (after Kumagai and Oba) uses a static permittivity of 11.1 to 11.2 by axis. Of the structures in PBEsol, 4 began from random distortions, at a charge of −1. Where PBEsol left other forms near the best there, the lowest few were relaxed in r²SCAN+rVV10 too. Last, one in PBEsol began from the best structure of a nearby charge. That stage found no clearly lower state that is counted.", "Only the nearest neighbours are listed, so longer bonds may be left out.", "Every value leaves out spin–orbit coupling, which in r²SCAN+rVV10 narrows the host's gap by 0.17 eV (17%).", "The host was relaxed with its symmetry kept. On a coarser k-mesh that both codes took, VASP's gap with the supercell's PAW files differs from our DFT code's in HSE06 by +0.025 eV (+1.9%), and in DD-RSH-CAM by +0.101 eV (+7.2%). The conduction-band bottom is set by our DFT code's gap, so depths below it from VASP's cells would change by as much against VASP's own.", "DD-RSH-CAM's share of exact exchange comes from the electronic permittivity in r²SCAN, and wasn't made self-consistent. Fitted to the screening in the random-phase approximation on r²SCAN's bands, its inverse range is 1.17 Å⁻¹.", "The search can still miss a lower structure. In 91 settled defects of a random sample, twelve further random starting structures at each charge that they held lowered the least energy at some Fermi level by over 0.1 eV in 11, in r²SCAN's first supercell. The median of those falls was 0.4 eV (17% of the gap), and the largest 1.9 eV. Counting unstable charges too, 27 of 424 states fell by over 0.1 eV. This record's values include no such further random structures.", "To scale any error here, 0.1 eV is 7.5% of this crystal's gap in HSE06. The tests and other runs of ours that the methods' notes cite mostly used earlier builds of the programs."], "on r²SCAN+rVV10": ["Aligned by the mean electrostatic potential, HSE06's valence-band top lies 0.25 eV below r²SCAN+rVV10's, and its conduction-band bottom 0.06 eV above r²SCAN+rVV10's, whose gap is 1.02 eV with the supercell's settings. Unless it is said below, a deep level stays put while those edges move, so its depth changes by that edge's shift.", "With r²SCAN+rVV10, VASP also relaxed the states that are stable or nearly so in a larger supercell, of 96 atoms whose images lie 14.5 Å apart, and corrected them likewise. That changed their energies by −0.07 eV at −1. In that cell they and the perfect crystal were last relaxed with four k-points in place of one, which by itself changed their energies by up to 0.01 eV. The results include those changes, while the structures are the first cell's. Any other charge takes the change of the nearest one that was repeated. Counting from the valence-band top, the first cell alone gave (0/−1) shallow, about 0.048 eV from the valence-band top by a hydrogen-like model.", "The level (0/−1) is shallow: no deeper state of its hole was found by a search that began in PBEsol, and a hydrogen-like model with a calculated band mass of 0.44 free-electron masses binds it by roughly 0.048 eV.", "At a charge of −1, it has 4 Al at 2.03 Å, where As had 4 Al at 2.50 Å.", "These energies put the crystal 37 meV per atom above its competing phases of other formulas, so it is taken as level with them, which narrows the chemical potentials' range or fixes them.", "With the Fermi level at the valence-band top, the formation energy is 4.15 eV at a charge of +1. By these runs that charge is never stable, and in a larger cell the defect may not keep it.", "The chemical potentials rest on energies at 0 K in r²SCAN+rVV10, by our DFT code, of the elements, the host and any competing phases, each relaxed within its symmetry and searched for lower magnetic states in small cells. Those phases were picked from lists of known and predicted crystals by earlier calculations and learned potentials' estimates, so one may have been missed. Unmeasured cells that seem to be only the host with a little of the guest weren't counted."], "on HSE06": ["Our DFT code then relaxed the perfect cell and four of the defect's structures in HSE06, on the same lattice but without dispersion forces. The perfect cell's atoms moved by up to 0.01 Å, which gained 0.01 eV, and the defect's structures were given the same moves beforehand. The valence-band top and the gap of 1.34 eV are HSE06's by our DFT code for the crystal's own cell, whose atoms were relaxed likewise, but on a k-mesh and with its symmetry kept. That widened the gap by 0.01 eV.", "A carrier is widely spread in the hybrid. In so small a cell such a hole's exchange with itself and the size correction tend to make its level too deep, and it may really be shallow.", "At each structure's end our DFT code searched for a lower electronic state, with the net spin free. The atoms were held in that search, so it can miss a state that is lower only once they have moved. For the states that count it found none more than 0.03 eV lower.", "With r²SCAN+rVV10, VASP also relaxed the states that are stable or nearly so in a larger supercell, of 96 atoms whose images lie 14.5 Å apart, and corrected them likewise. That changed their energies by −0.07 eV at −1. In that cell they and the perfect crystal were last relaxed with four k-points in place of one, which by itself changed their energies by up to 0.01 eV. HSE06 wasn't run in that cell, and its energies at those charges are given the same changes. Any other charge takes the change of the nearest one that was repeated.", "As the Fermi level rises through the gap, the defect's charge goes from 0 to −1. (0/−1) lies 0.08 eV above the valence-band top and 1.26 eV below the conduction-band bottom. No positive state was found to be stable in the gap.", "Counting from the valence-band top, the study from r²SCAN+rVV10's energies, in HSE06's gap of 1.33 eV on r²SCAN's structure, has (0/−1) shallow, about 0.048 eV from the valence-band top by a hydrogen-like model.", "At a charge of −1, it has 4 Al at 2.04 Å, where As had 4 Al at 2.50 Å. At a charge of 0, with one unpaired electron and 61% of the atoms' spin on four Sb, it has 4 Al at 2.03 Å, where As had 4 Al at 2.50 Å.", "The defect's own relaxation in HSE06 gained 0.01 eV at +1, 0.04 eV at 0 and 0.01 eV at −1. At a charge of 0 a carrier has a wide orbital, which in so small a cell gains up to 0.11 eV too much by exchange with itself, so it may be bound that much less."], "on DD-RSH-CAM": ["Our DFT code then relaxed the perfect cell and four of the defect's structures in DD-RSH-CAM, on the same lattice but without dispersion forces. The perfect cell's atoms moved by up to 0.01 Å, which gained 0.01 eV, and the defect's structures were given the same moves beforehand. The valence-band top and the gap of 1.42 eV are DD-RSH-CAM's by our DFT code for the crystal's own cell, whose atoms were relaxed likewise, but on a k-mesh and with its symmetry kept. That widened the gap by 0.01 eV. DD-RSH-CAM's share of exact exchange falls from 100% at short range to 11% at long range, which is the inverse of the crystal's electronic permittivity, and is half way between at 0.4 Å.", "A carrier is widely spread in the hybrid. In so small a cell such a hole's exchange with itself and the size correction tend to make its level too deep, and it may really be shallow.", "At each structure's end our DFT code searched for a lower electronic state, with the net spin free. The atoms were held in that search, so it can miss a state that is lower only once they have moved. For the states that count it found none more than 0.03 eV lower.", "With r²SCAN+rVV10, VASP also relaxed the states that are stable or nearly so in a larger supercell, of 96 atoms whose images lie 14.5 Å apart, and corrected them likewise. That changed their energies by −0.07 eV at −1. In that cell they and the perfect crystal were last relaxed with four k-points in place of one, which by itself changed their energies by up to 0.01 eV. DD-RSH-CAM wasn't run in that cell, and its energies at those charges are given the same changes. Any other charge takes the change of the nearest one that was repeated.", "As the Fermi level rises through the gap, the defect's charge goes from 0 to −1. (0/−1) lies 0.16 eV above the valence-band top and 1.27 eV below the conduction-band bottom. No positive state was found to be stable in the gap.", "Counting from the valence-band top, the study from r²SCAN+rVV10's energies, in HSE06's gap of 1.3 eV, has (0/−1) shallow, about 0.048 eV from the valence-band top by a hydrogen-like model.", "At a charge of −1, it has 4 Al at 2.04 Å, where As had 4 Al at 2.50 Å. At a charge of 0, with one unpaired electron and 59% of the atoms' spin on four Sb, it has 4 Al at 2.03 Å, where As had 4 Al at 2.50 Å.", "The defect's own relaxation in DD-RSH-CAM gained 0.01 eV at +1, 0.03 eV at 0 and 0.00 eV at −1. At a charge of 0 a carrier has a wide orbital, which in so small a cell gains up to 0.18 eV too much by exchange with itself, so it may be bound that much less.", "The following capture's numbers are only for information, and aren't settled, since a carrier has a wide orbital, which so small a cell confines. At a charge of 0 the defect can capture an electron from the conduction-band bottom, which frees 1.27 eV. The atoms then move, by 1.2 amu^½ Å in mass-weighted distance, and give 0.17 eV to phonons, so the emission peaks at 1.10 eV. Of that relaxation, 0.04 eV is the correction for the cell's size, mostly for the ions' polarisation beyond it. The motion and its forces are only those within the cell. By the forces that set off that motion, the phonons' mean energy is 37 meV, and so the Huang–Rhys factor is 4.5. That makes the band 0.19 eV wide at half its height in the cold, and 0.24 eV at 300 K. The two states' parabolas cross 1.8 eV up, which is the classical barrier to capture without light. Any error in DD-RSH-CAM's gap passes into these energies."]}, "run_times": ["HSE06 single point, with a search for lower states, in our DFT code (48 atoms): 352 s on 8 vCPUs (Intel Xeon).", "HSE06 relaxation, with a search for lower states, in our DFT code, 5 runs (48 atoms): 138 to 1,322 s each on 8 vCPUs (Intel Xeon).", "HSE06 band edges of the host in our DFT code, 2 runs (4 atoms): 13 s each on 16 vCPUs (Intel Xeon).", "HSE06 relaxation of the host's own cell in our DFT code (4 atoms): 9 s on 8 vCPUs (AMD EPYC).", "DD-RSH-CAM single point, with a search for lower states, in our DFT code, 2 runs (48 atoms): 261 to 266 s each on 8 vCPUs (AMD EPYC, Intel Xeon).", "DD-RSH-CAM relaxation, with a search for lower states, in our DFT code, 5 runs (48 atoms): 205 to 2,890 s each on 8 vCPUs (AMD EPYC, Intel Xeon).", "DD-RSH-CAM band edges of the host in our DFT code, 2 runs (4 atoms): 14 to 16 s each on 16 vCPUs (Intel Xeon).", "DD-RSH-CAM relaxation of the host's own cell in our DFT code (4 atoms): 16 s on 8 vCPUs (Intel Xeon).", "HSE06 single point of a reference in our DFT code, 2 runs (2 to 4 atoms): 16 to 54 s each on 8 vCPUs (AMD EPYC).", "r²SCAN+rVV10 single point, with a search for lower states, in our DFT code, 2 runs (48 atoms): 29 to 37 s each on 8 vCPUs (AMD EPYC).", "r²SCAN+rVV10 single point of a reference in our DFT code, 2 runs (2 to 4 atoms): 4 to 8 s each on 8 vCPUs (AMD EPYC, Intel Xeon)."]}